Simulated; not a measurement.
{"series": "Exchange of hydroxide, oxide or water for HF, to give Hf(IV) with 1 × fluoride, at a net charge of q", "what_changes": "the net charge q, by protons", "about": "These values are gathered from the members' own records, and the series may have further members that aren't given here. A pair of members is compared in the methods that have both. The methods disagree on it if two put it in opposite orders, each by more than any stated margin, and it's otherwise too close to tell if one is within that margin. Signs are counted likewise. A percentage is null where the mean size is within the margin. Agreement between methods doesn't show that they're right.", "quantities": [{"quantity": "log₁₀ K of exchange, with 12 outer waters", "methods_and_checks": ["Single points in def2-TZVPD and SMD water, with any CCSD(T) in a local approximation (DLPNO) and near its basis limit, on B3LYP-D4's structures and vibrations of the lowest forms that a learned potential proposed, at 25 °C. Any CCSD(T) has ωB97M-V's outer waters. All methods share their arrangements, which scatter by about 6 kJ/mol a solute, so small differences between members may be chance. We found too few measured constants of this sort to check it. As a rough guide, this is the check of our binding constants. Against 553 binding constants that were measured, or follow from measured constants, ωB97M-V's values with 12 outer waters were 2.5 powers of ten off on average (50% of their mean size), with a mean error of +1.8."], "members": [{"member": "q = +2", "note": "[Hf(OH)₂(H₂O)₆]²⁺ + HF ⇌ [HfF(OH)(H₂O)₅]²⁺ + 2 H₂O.", "ωB97M-V": 9.6, "PBE0-D3(BJ)": 11.2, "r²SCAN-D4": 8.7, "CCSD(T)": 10.5}, {"member": "q = 0", "note": "[Hf(OH)₄(H₂O)₂] + HF ⇌ [HfF(OH)₃(H₂O)₃].", "ωB97M-V": 8.0, "PBE0-D3(BJ)": 5.4, "r²SCAN-D4": 7.3}, {"member": "q = −2", "note": "[Hf(OH)₆]²⁻ + HF ⇌ [HfF(OH)₅]²⁻ + H₂O. Its record lists a doubt.", "ωB97M-V": 10.1, "PBE0-D3(BJ)": 8.9, "r²SCAN-D4": 8.6, "CCSD(T)": 9.9}], "agreement": {"margin": 0.5, "all methods": {"on_each_member's_sign": {"agree": 3, "disagree": 0}, "on_each_pair's_order": {"agree": 2, "disagree": 0, "too_close_to_tell": 1}}, "PBE0-D3(BJ) against ωB97M-V": {"on_each_member's_sign": {"agree": 3, "disagree": 0}, "on_each_pair's_order": {"agree": 2, "disagree": 0, "too_close_to_tell": 1}, "mean_difference": -0.733, "mean_absolute_difference_as_percent_of_the_mean_size": 19.5, "mean_absolute_difference_in_changes_between_members_as_percent_of_their_mean_size": 200.0}, "r²SCAN-D4 against ωB97M-V": {"on_each_member's_sign": {"agree": 3, "disagree": 0}, "on_each_pair's_order": {"agree": 2, "disagree": 0, "too_close_to_tell": 1}, "mean_difference": -1.03, "mean_absolute_difference_as_percent_of_the_mean_size": 11.2, "mean_absolute_difference_in_changes_between_members_as_percent_of_their_mean_size": 38.1}, "CCSD(T) against ωB97M-V": {"on_each_member's_sign": {"agree": 2, "disagree": 0}, "on_each_pair's_order": {"agree": 0, "disagree": 0, "too_close_to_tell": 1}, "mean_difference": 0.35, "mean_absolute_difference_as_percent_of_the_mean_size": 5.6, "mean_absolute_difference_in_changes_between_members_as_percent_of_their_mean_size": null}}}, {"quantity": "log₁₀ K of exchange, with no outer waters", "methods_and_checks": ["Single points in def2-TZVPD and SMD water, with any CCSD(T) in a local approximation (DLPNO) and near its basis limit, on B3LYP-D4's structures and vibrations of the lowest forms that a learned potential proposed, at 25 °C. Each species' form was chosen by ωB97M-V, allowing for outer waters, and so needn't be its lowest without them, or in another method. We found too few measured constants of this sort to check it. As a rough guide, this is the check of our binding constants. Against 553 binding constants that were measured, or follow from measured constants, ωB97M-V's values with no outer waters were 9.3 powers of ten off on average (185% of their mean size), with a mean error of +9.3."], "members": [{"member": "q = +2", "note": "[Hf(OH)₂(H₂O)₆]²⁺ + HF ⇌ [HfF(OH)(H₂O)₅]²⁺ + 2 H₂O.", "ωB97M-V": 12.1, "PBE0-D3(BJ)": 13.1, "r²SCAN-D4": 12.4, "LC-ωPBE-D3(BJ)": 13.7, "CCSD(T)": 13.0}, {"member": "q = 0", "note": "[Hf(OH)₄(H₂O)₂] + HF ⇌ [HfF(OH)₃(H₂O)₂] + H₂O.", "ωB97M-V": 12.3, "PBE0-D3(BJ)": 12.1, "r²SCAN-D4": 12.6, "LC-ωPBE-D3(BJ)": 12.7, "CCSD(T)": 12.1}, {"member": "q = −2", "note": "[Hf(OH)₆]²⁻ + HF ⇌ [HfF(OH)₅]²⁻ + H₂O. Its record lists a doubt.", "ωB97M-V": 13.9, "PBE0-D3(BJ)": 13.9, "r²SCAN-D4": 14.2, "LC-ωPBE-D3(BJ)": 14.5, "CCSD(T)": 13.7}], "agreement": {"margin": 0.5, "all methods": {"on_each_member's_sign": {"agree": 3, "disagree": 0}, "on_each_pair's_order": {"agree": 2, "disagree": 0, "too_close_to_tell": 1}}, "PBE0-D3(BJ) against ωB97M-V": {"on_each_member's_sign": {"agree": 3, "disagree": 0}, "on_each_pair's_order": {"agree": 2, "disagree": 0, "too_close_to_tell": 1}, "mean_difference": 0.267, "mean_absolute_difference_as_percent_of_the_mean_size": 3.1, "mean_absolute_difference_in_changes_between_members_as_percent_of_their_mean_size": 66.7}, "r²SCAN-D4 against ωB97M-V": {"on_each_member's_sign": {"agree": 3, "disagree": 0}, "on_each_pair's_order": {"agree": 2, "disagree": 0, "too_close_to_tell": 1}, "mean_difference": 0.3, "mean_absolute_difference_as_percent_of_the_mean_size": 2.3, "mean_absolute_difference_in_changes_between_members_as_percent_of_their_mean_size": 0.0}, "LC-ωPBE-D3(BJ) against ωB97M-V": {"on_each_member's_sign": {"agree": 3, "disagree": 0}, "on_each_pair's_order": {"agree": 2, "disagree": 0, "too_close_to_tell": 1}, "mean_difference": 0.867, "mean_absolute_difference_as_percent_of_the_mean_size": 6.8, "mean_absolute_difference_in_changes_between_members_as_percent_of_their_mean_size": 66.7}, "CCSD(T) against ωB97M-V": {"on_each_member's_sign": {"agree": 3, "disagree": 0}, "on_each_pair's_order": {"agree": 2, "disagree": 0, "too_close_to_tell": 1}, "mean_difference": 0.167, "mean_absolute_difference_as_percent_of_the_mean_size": 3.4, "mean_absolute_difference_in_changes_between_members_as_percent_of_their_mean_size": 61.1}}}, {"quantity": "the product's shortest bond from the centre to that ligand, in Å", "methods_and_checks": ["B3LYP-D4 in C-PCM water, with no outer waters. Each species' form was chosen by ωB97M-V, allowing for outer waters, and so needn't be its lowest without them, or in another method."], "members": [{"member": "q = +2", "note": "In [HfF(OH)(H₂O)₅]²⁺.", "B3LYP-D4": 1.983}, {"member": "q = 0", "note": "In [HfF(OH)₃(H₂O)₂].", "B3LYP-D4": 2.019}, {"member": "q = −2", "note": "In [HfF(OH)₅]²⁻.", "B3LYP-D4": 2.065}]}]}